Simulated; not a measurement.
{"series": "X–H → H in one of that atom's back bonds, in a cell of charge −1 (X is the site's own atom), at the dangling bond that H109 leaves in a stack of SiO₂ on Si(001) (model 3), and in stacks of the same bonding, by the channel's share of Ge", "what_changes": "the channel's share of Ge", "about": "These values are gathered from the members' own records, and the series may have further members that aren't given here. A pair of members is compared in the methods that have both. The methods disagree on it if two put it in opposite orders, each by more than any stated margin, and it's otherwise too close to tell if one is within that margin. Signs are counted likewise. A percentage is null where the mean size is within the margin. Agreement between methods doesn't show that they're right.", "quantities": [{"quantity": "the barrier from the start, in eV", "methods_and_checks": [{"for": ["0%: a dangling bond on Si, backed by three Si (a model of the Pb1 centre), with Si"], "about": "Plane-wave PAW DFT, with waves that fade out about a cutoff of 510 eV and end at 561, the one k-point (¼, ¼, ¼) and 0.01 eV of Gaussian smearing. A learned potential proposed each route, and r²SCAN and HSE06 each relaxed its ends and its elastic band, unless a member's note says otherwise. The other hybrids are single points on HSE06's path, and the other functionals on r²SCAN's. Each member has its own lowest route, so the partner atoms can differ, as well as what the series changes. A route has a start and an end. Each is this route's own local minimum, with the reactants or the products side by side, and their lowest form can lie well under it. Against 10 measured activation energies of H₂'s reaction with dangling bonds and of the H's loss, with zero-point terms, HSE06 was 0.35 eV off on average (16% of their size). That missed our marks, but beat predicting no change between like cases. The others' mean misses were: HISS 0.36 eV (17%), r²SCAN 0.39 eV (18%). At the Si and Ge of a channel, its barriers counted from H₂ in the gas were on average 0.33 eV too low (21%), and its energies to free an H atom 0.48 eV too high (18%). Some of the measured barriers count from H₂ dissolved in the oxide, which could move that first error by 0.1 eV (6%) either way. Those are all in Si, SiGe, SiC or SiO₂, and no other material's, passivant's or step's energy was checked. For SiO₂ on Si(001) (model 3), the HSE06 barrier for holes from Si into amorphous SiO₂, as a mean over its interfaces, is 0.69 eV (15%) under the median of 4 laboratories' measurements. For SiO₂ on Si(001) (model 3), the HSE06 barrier for electrons from the valence edge of Si into amorphous SiO₂, as a mean over its interfaces, is 0.55 eV (13%) under the median of 2 laboratories' measurements. On SiO₂ on Si(001) (model 3): The disorder of so small a cell leaves a built-in field of about 0.5 V/nm in the film, in HSE06, which shifts its levels with depth."}, {"for": ["25%: a dangling bond on Si, backed by two Si and one Ge (a model of the Pb1 centre), with Si₀.₇₅Ge₀.₂₅"], "about": "Plane-wave PAW DFT, with waves that fade out about a cutoff of 510 eV and end at 561, the one k-point (¼, ¼, ¼) and 0.01 eV of Gaussian smearing. A learned potential proposed each route, and r²SCAN and HSE06 each relaxed its ends and its elastic band, unless a member's note says otherwise. The other hybrids are single points on HSE06's path, and the other functionals on r²SCAN's. Each member has its own lowest route, so the partner atoms can differ, as well as what the series changes. A route has a start and an end. Each is this route's own local minimum, with the reactants or the products side by side, and their lowest form can lie well under it. Against 10 measured activation energies of H₂'s reaction with dangling bonds and of the H's loss, with zero-point terms, HSE06 was 0.35 eV off on average (16% of their size). That missed our marks, but beat predicting no change between like cases. The others' mean misses were: HISS 0.36 eV (17%), r²SCAN 0.39 eV (18%). At the Si and Ge of a channel, its barriers counted from H₂ in the gas were on average 0.33 eV too low (21%), and its energies to free an H atom 0.48 eV too high (18%). Some of the measured barriers count from H₂ dissolved in the oxide, which could move that first error by 0.1 eV (6%) either way. Those are all in Si, SiGe, SiC or SiO₂, and no other material's, passivant's or step's energy was checked. On SiO₂ on strained Si₀.₇₅Ge₀.₂₅(001): The disorder of so small a cell leaves a built-in field of about 0.5 V/nm in the film, in HSE06, which shifts its levels with depth. The alloy's order has two planes of pure Si and two of half Ge in turn, which a trend with depth will follow. The three planes beside interface 2 have no Ge."}], "members": [{"member": "0%: a dangling bond on Si, backed by three Si (a model of the Pb1 centre), with Si", "note": "The hybrids' values are single points on r²SCAN's path. In HSE06, HISS and r²SCAN throughout the step a carrier stays in the stack's own bands, or on atoms further from the site, so the reacting atoms have another charge than the cell's, and the energies have no correction.", "HSE06": 1.96, "HISS": 2.11, "r²SCAN": 1.92}, {"member": "25%: a dangling bond on Si, backed by two Si and one Ge (a model of the Pb1 centre), with Si₀.₇₅Ge₀.₂₅", "note": "The hybrids' values are single points on r²SCAN's path. In HSE06, HISS and r²SCAN throughout the step a carrier stays in the stack's own bands, or on atoms further from the site, so the reacting atoms have another charge than the cell's, and the energies have no correction.", "HSE06": 1.97, "HISS": 2.13, "r²SCAN": 1.93}], "agreement": {"margin": 0.05, "all methods": {"on_each_member's_sign": {"agree": 2, "disagree": 0}, "on_each_pair's_order": {"agree": 0, "disagree": 0, "too_close_to_tell": 1}}, "HISS against HSE06": {"on_each_member's_sign": {"agree": 2, "disagree": 0}, "on_each_pair's_order": {"agree": 0, "disagree": 0, "too_close_to_tell": 1}, "mean_difference": 0.155, "mean_absolute_difference_as_percent_of_the_mean_size": 7.9, "mean_absolute_difference_in_changes_between_members_as_percent_of_their_mean_size": null}, "r²SCAN against HSE06": {"on_each_member's_sign": {"agree": 2, "disagree": 0}, "on_each_pair's_order": {"agree": 0, "disagree": 0, "too_close_to_tell": 1}, "mean_difference": -0.04, "mean_absolute_difference_as_percent_of_the_mean_size": 2.0, "mean_absolute_difference_in_changes_between_members_as_percent_of_their_mean_size": null}}}, {"quantity": "the reverse barrier, in eV", "methods_and_checks": [{"for": ["0%: a dangling bond on Si, backed by three Si (a model of the Pb1 centre), with Si"], "about": "Plane-wave PAW DFT, with waves that fade out about a cutoff of 510 eV and end at 561, the one k-point (¼, ¼, ¼) and 0.01 eV of Gaussian smearing. A learned potential proposed each route, and r²SCAN and HSE06 each relaxed its ends and its elastic band, unless a member's note says otherwise. The other hybrids are single points on HSE06's path, and the other functionals on r²SCAN's. Each member has its own lowest route, so the partner atoms can differ, as well as what the series changes. A route has a start and an end. Each is this route's own local minimum, with the reactants or the products side by side, and their lowest form can lie well under it. Against 10 measured activation energies of H₂'s reaction with dangling bonds and of the H's loss, with zero-point terms, HSE06 was 0.35 eV off on average (16% of their size). That missed our marks, but beat predicting no change between like cases. The others' mean misses were: HISS 0.36 eV (17%), r²SCAN 0.39 eV (18%). At the Si and Ge of a channel, its barriers counted from H₂ in the gas were on average 0.33 eV too low (21%), and its energies to free an H atom 0.48 eV too high (18%). Some of the measured barriers count from H₂ dissolved in the oxide, which could move that first error by 0.1 eV (6%) either way. Those are all in Si, SiGe, SiC or SiO₂, and no other material's, passivant's or step's energy was checked. For SiO₂ on Si(001) (model 3), the HSE06 barrier for holes from Si into amorphous SiO₂, as a mean over its interfaces, is 0.69 eV (15%) under the median of 4 laboratories' measurements. For SiO₂ on Si(001) (model 3), the HSE06 barrier for electrons from the valence edge of Si into amorphous SiO₂, as a mean over its interfaces, is 0.55 eV (13%) under the median of 2 laboratories' measurements. On SiO₂ on Si(001) (model 3): The disorder of so small a cell leaves a built-in field of about 0.5 V/nm in the film, in HSE06, which shifts its levels with depth."}, {"for": ["25%: a dangling bond on Si, backed by two Si and one Ge (a model of the Pb1 centre), with Si₀.₇₅Ge₀.₂₅"], "about": "Plane-wave PAW DFT, with waves that fade out about a cutoff of 510 eV and end at 561, the one k-point (¼, ¼, ¼) and 0.01 eV of Gaussian smearing. A learned potential proposed each route, and r²SCAN and HSE06 each relaxed its ends and its elastic band, unless a member's note says otherwise. The other hybrids are single points on HSE06's path, and the other functionals on r²SCAN's. Each member has its own lowest route, so the partner atoms can differ, as well as what the series changes. A route has a start and an end. Each is this route's own local minimum, with the reactants or the products side by side, and their lowest form can lie well under it. Against 10 measured activation energies of H₂'s reaction with dangling bonds and of the H's loss, with zero-point terms, HSE06 was 0.35 eV off on average (16% of their size). That missed our marks, but beat predicting no change between like cases. The others' mean misses were: HISS 0.36 eV (17%), r²SCAN 0.39 eV (18%). At the Si and Ge of a channel, its barriers counted from H₂ in the gas were on average 0.33 eV too low (21%), and its energies to free an H atom 0.48 eV too high (18%). Some of the measured barriers count from H₂ dissolved in the oxide, which could move that first error by 0.1 eV (6%) either way. Those are all in Si, SiGe, SiC or SiO₂, and no other material's, passivant's or step's energy was checked. On SiO₂ on strained Si₀.₇₅Ge₀.₂₅(001): The disorder of so small a cell leaves a built-in field of about 0.5 V/nm in the film, in HSE06, which shifts its levels with depth. The alloy's order has two planes of pure Si and two of half Ge in turn, which a trend with depth will follow. The three planes beside interface 2 have no Ge."}], "members": [{"member": "0%: a dangling bond on Si, backed by three Si (a model of the Pb1 centre), with Si", "note": "The hybrids' values are single points on r²SCAN's path. In HSE06, HISS and r²SCAN throughout the step a carrier stays in the stack's own bands, or on atoms further from the site, so the reacting atoms have another charge than the cell's, and the energies have no correction.", "HSE06": 0.05, "HISS": 0.09, "r²SCAN": 0.04}, {"member": "25%: a dangling bond on Si, backed by two Si and one Ge (a model of the Pb1 centre), with Si₀.₇₅Ge₀.₂₅", "note": "The hybrids' values are single points on r²SCAN's path. In HSE06, HISS and r²SCAN throughout the step a carrier stays in the stack's own bands, or on atoms further from the site, so the reacting atoms have another charge than the cell's, and the energies have no correction.", "HSE06": 0.05, "HISS": 0.1, "r²SCAN": 0.05}], "agreement": {"margin": 0.05, "all methods": {"on_each_member's_sign": {"agree": 0, "disagree": 0, "too_close_to_tell": 2}, "on_each_pair's_order": {"agree": 0, "disagree": 0, "too_close_to_tell": 1}}, "HISS against HSE06": {"on_each_member's_sign": {"agree": 0, "disagree": 0, "too_close_to_tell": 2}, "on_each_pair's_order": {"agree": 0, "disagree": 0, "too_close_to_tell": 1}, "mean_difference": 0.045, "mean_absolute_difference_as_percent_of_the_mean_size": null, "mean_absolute_difference_in_changes_between_members_as_percent_of_their_mean_size": null}, "r²SCAN against HSE06": {"on_each_member's_sign": {"agree": 0, "disagree": 0, "too_close_to_tell": 2}, "on_each_pair's_order": {"agree": 0, "disagree": 0, "too_close_to_tell": 1}, "mean_difference": -0.005, "mean_absolute_difference_as_percent_of_the_mean_size": null, "mean_absolute_difference_in_changes_between_members_as_percent_of_their_mean_size": null}}}, {"quantity": "the reaction energy, in eV", "methods_and_checks": [{"for": ["0%: a dangling bond on Si, backed by three Si (a model of the Pb1 centre), with Si"], "about": "Plane-wave PAW DFT, with waves that fade out about a cutoff of 510 eV and end at 561, the one k-point (¼, ¼, ¼) and 0.01 eV of Gaussian smearing. A learned potential proposed each route, and r²SCAN and HSE06 each relaxed its ends and its elastic band, unless a member's note says otherwise. The other hybrids are single points on HSE06's path, and the other functionals on r²SCAN's. Each member has its own lowest route, so the partner atoms can differ, as well as what the series changes. A route has a start and an end. Each is this route's own local minimum, with the reactants or the products side by side, and their lowest form can lie well under it. Against 10 measured activation energies of H₂'s reaction with dangling bonds and of the H's loss, with zero-point terms, HSE06 was 0.35 eV off on average (16% of their size). That missed our marks, but beat predicting no change between like cases. The others' mean misses were: HISS 0.36 eV (17%), r²SCAN 0.39 eV (18%). At the Si and Ge of a channel, its barriers counted from H₂ in the gas were on average 0.33 eV too low (21%), and its energies to free an H atom 0.48 eV too high (18%). Some of the measured barriers count from H₂ dissolved in the oxide, which could move that first error by 0.1 eV (6%) either way. Those are all in Si, SiGe, SiC or SiO₂, and no other material's, passivant's or step's energy was checked. For SiO₂ on Si(001) (model 3), the HSE06 barrier for holes from Si into amorphous SiO₂, as a mean over its interfaces, is 0.69 eV (15%) under the median of 4 laboratories' measurements. For SiO₂ on Si(001) (model 3), the HSE06 barrier for electrons from the valence edge of Si into amorphous SiO₂, as a mean over its interfaces, is 0.55 eV (13%) under the median of 2 laboratories' measurements. On SiO₂ on Si(001) (model 3): The disorder of so small a cell leaves a built-in field of about 0.5 V/nm in the film, in HSE06, which shifts its levels with depth."}, {"for": ["25%: a dangling bond on Si, backed by two Si and one Ge (a model of the Pb1 centre), with Si₀.₇₅Ge₀.₂₅"], "about": "Plane-wave PAW DFT, with waves that fade out about a cutoff of 510 eV and end at 561, the one k-point (¼, ¼, ¼) and 0.01 eV of Gaussian smearing. A learned potential proposed each route, and r²SCAN and HSE06 each relaxed its ends and its elastic band, unless a member's note says otherwise. The other hybrids are single points on HSE06's path, and the other functionals on r²SCAN's. Each member has its own lowest route, so the partner atoms can differ, as well as what the series changes. A route has a start and an end. Each is this route's own local minimum, with the reactants or the products side by side, and their lowest form can lie well under it. Against 10 measured activation energies of H₂'s reaction with dangling bonds and of the H's loss, with zero-point terms, HSE06 was 0.35 eV off on average (16% of their size). That missed our marks, but beat predicting no change between like cases. The others' mean misses were: HISS 0.36 eV (17%), r²SCAN 0.39 eV (18%). At the Si and Ge of a channel, its barriers counted from H₂ in the gas were on average 0.33 eV too low (21%), and its energies to free an H atom 0.48 eV too high (18%). Some of the measured barriers count from H₂ dissolved in the oxide, which could move that first error by 0.1 eV (6%) either way. Those are all in Si, SiGe, SiC or SiO₂, and no other material's, passivant's or step's energy was checked. On SiO₂ on strained Si₀.₇₅Ge₀.₂₅(001): The disorder of so small a cell leaves a built-in field of about 0.5 V/nm in the film, in HSE06, which shifts its levels with depth. The alloy's order has two planes of pure Si and two of half Ge in turn, which a trend with depth will follow. The three planes beside interface 2 have no Ge."}], "members": [{"member": "0%: a dangling bond on Si, backed by three Si (a model of the Pb1 centre), with Si", "note": "The hybrids' values are single points on r²SCAN's path. In HSE06, HISS and r²SCAN throughout the step a carrier stays in the stack's own bands, or on atoms further from the site, so the reacting atoms have another charge than the cell's, and the energies have no correction.", "HSE06": 1.91, "HISS": 2.03, "r²SCAN": 1.87}, {"member": "25%: a dangling bond on Si, backed by two Si and one Ge (a model of the Pb1 centre), with Si₀.₇₅Ge₀.₂₅", "note": "The hybrids' values are single points on r²SCAN's path. In HSE06, HISS and r²SCAN throughout the step a carrier stays in the stack's own bands, or on atoms further from the site, so the reacting atoms have another charge than the cell's, and the energies have no correction.", "HSE06": 1.91, "HISS": 2.03, "r²SCAN": 1.88}], "agreement": {"margin": 0.05, "all methods": {"on_each_member's_sign": {"agree": 2, "disagree": 0}, "on_each_pair's_order": {"agree": 0, "disagree": 0, "too_close_to_tell": 1}}, "HISS against HSE06": {"on_each_member's_sign": {"agree": 2, "disagree": 0}, "on_each_pair's_order": {"agree": 0, "disagree": 0, "too_close_to_tell": 1}, "mean_difference": 0.12, "mean_absolute_difference_as_percent_of_the_mean_size": 6.3, "mean_absolute_difference_in_changes_between_members_as_percent_of_their_mean_size": null}, "r²SCAN against HSE06": {"on_each_member's_sign": {"agree": 2, "disagree": 0}, "on_each_pair's_order": {"agree": 0, "disagree": 0, "too_close_to_tell": 1}, "mean_difference": -0.035, "mean_absolute_difference_as_percent_of_the_mean_size": 1.8, "mean_absolute_difference_in_changes_between_members_as_percent_of_their_mean_size": null}}}]}